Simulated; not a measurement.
{"formula": "Ba8Pt2Au3", "space_group": "C2/m", "property": "plasma frequency and Fermi velocity", "method": {"name": "r²SCAN", "program": "The DFT code and BoltzTraP2 26.3.1", "known_error": "In our tests on 28 metals, its plasma frequencies missed the measured ones by 13% in the median and were mostly too high, most of all in the magnets Fe and FeSn, at 1.7 and 2.6 times the measured."}, "notes": ["BoltzTraP2 interpolated the bands from 6146 irreducible k-points. The sums over the Fermi surface are at 300 K, without spin–orbit coupling. The plasma frequency is Drude's, unscreened. All electrons are taken to have one mean free path λ, which isn't calculated. Correlations that make electrons heavier are left out."], "values": {"plasma_frequency_eV": 1.95, "rms_fermi_velocity_1e5_m_per_s": 2.93, "resistivity_times_mean_free_path_1e-16_ohm_m2": 40.7, "lowest_plasma_frequency_eV": 1.7, "highest_plasma_frequency_eV": 2.14, "resistivity_times_mean_free_path_along_best_axis_1e-16_ohm_m2": 33.9, "resistivity_times_mean_free_path_along_worst_axis_1e-16_ohm_m2": 52.0}, "structure": {"cell": {"a": 16.163, "b": 9.312, "c": 8.038, "beta": 109.33}, "sites": [["Ba", "4i", 0.1247, 0, 0.7406], ["Ba", "4i", 0.3718, 0, 0.2812], ["Ba", "8j", 0.1331, 0.2411, 0.2704], ["Pt", "4i", 0.2516, 0, 0.5112], ["Au", "2a", 0, 0, 0], ["Au", "4h", 0, 0.2486, 0.5]], "relaxed_in": "r²SCAN", "starting_structure": "a calculated one from the Alexandria database"}, "ground_state": {"method": "r²SCAN", "program": "dft", "energy_above_hull_meV_per_atom": 19, "magnetic_order": "none"}, "notes_on_the_results": {"notes": ["The plasma frequency is 2.14 eV at 12° from the normal to the ab plane, 1.99 along b and 1.70 at 12° from a, with a root mean square of 1.95. On their own k-mesh, these sums have 0.74 states per eV and atom at the Fermi level.", "The resistivity times λ is 33.9 × 10⁻¹⁶ Ω m² at 16° from the normal to the ab plane, 40.2 along b and 52.0 at 16° from a, with a harmonic mean of 40.7."]}, "run_times": {"this_property": ["r²SCAN single point with band energies, 18 runs (13 atoms, 96 k-points): from 19 s (bands at 40 k-points) to 2.4 min (bands at 1,024 k-points) on 16 vCPUs (AMD EPYC), summing to 23 min.", "BoltzTraP2, band interpolation and Boltzmann transport, 5 runs (13 atoms, 7 bands): from 2 s (40 irreducible k-points) to 18 s (2,112 irreducible k-points) on 4 vCPUs (AMD EPYC), summing to 29 s.", "BoltzTraP2, band interpolation and Boltzmann transport (13 atoms, 7 bands, 6,146 irreducible k-points): 2.0 min on 32 vCPUs (AMD EPYC).", "Together these used 7.3 vCPU-hours."]}}